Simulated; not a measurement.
{"property": "core-level binding energies and their shifts (XPS)", "surface": "bare MgO(100)", "species": "SiH2I2 (diiodosilane), adsorbed whole. Its Si is bonded to 1 O of the surface; 2 of its I are each bonded to 1 Mg of the surface.", "structure_from": "r²SCAN+rVV10 in our DFT code relaxed it, after a search with a learned potential. It's the lowest structure found in which the adsorbate stays whole, and its reactions, which may lead lower, weren't searched for. In that functional it lies at -1.47 eV from the clean slab and the free adsorbate.", "series": ["Core levels after adsorption of the disubstituted silanes, SiH2X2, on bare MgO(100), changing the group X", "Core levels after adsorption of SiH2I2 on bare oxides, changing the oxide"], "slab": "The slab was cut from the bulk crystal, with 3 planes, of which the lowest is held. Its back is bare and relaxed. Here its cell has 48 Mg, 48 O, Si, 2 H and 2 I in all, on 1.41 nm², which makes 0.71 of the added species per nm².", "definition": "A binding energy is the energy that takes one electron out of that atom's core shell, with the other electrons relaxed and the nuclei held, as in the main line of an X-ray photoelectron spectrum (XPS). It counts from the clean face's vacuum level, with the substrate's own lines held where they are on the clean face, as spectra are aligned in practice. A measured spectrum counts from the sample's Fermi level, and so lies several eV lower, so it's the distances between the lines here, the substrate's included, that compare with one. A shift is this line less the other, so that a positive one is a higher binding energy. Its initial-state part is the change in the depth of the shell's Kohn–Sham level without a hole, and its final-state part is the rest, which is negative where the hole is better screened. Satellites, multiplets and vibrations are left out.", "method": "Plane-wave PAW DFT in VASP 6.6.1, in r²SCAN, HSE06 and PBEsol, all on that one structure, with a cutoff of 450 eV, real-space projectors, Gaussian smearing of 0.05 eV, the Γ point, and the Coulomb kernel cut off across the vacuum. The PAW files are Mg_GW, O, Si_GW, H and I. Each energy is the difference of two self-consistent total energies, with and without the hole (ΔSCF). The hole is spherical and has no spin, and the rest of the core is frozen. The runs have no spin. The electron leaves the slab. Our own classical correction turns the thin slab, with a hole in every cell, into a thick solid with one hole. It treats the hole as a charge in a layered dielectric (after Komsa and Pasquarello, Phys. Rev. Lett. 110, 095505, 2013), whose permittivity is the slab's own answer to a field in r²SCAN. With a hole the bands' fillings are held, with few or no empty bands, so VASP's warnings of too few bands and of their order are expected. The energy is minimised until a step gains under 3 meV, or for at most 16 steps (twice, if those still gain over 30), in PBEsol from the ground state's orbitals, and then in each other functional from the last one's. That aims at the state which grows out of the ground state, though where the hole pulls an empty level down, electrons can drift into it. Charges are Bader's, from critic2, and count the hole's own. They're only a rough guide to a shift, since a hole makes its atom's basin swell, and the border between two atoms of one element moves easily. So a species' gain of Bader electrons overstates what the hole draws from the slab, most of all where its atom is bonded to the surface. A bond here is a distance within about 0.4 Å of the sum of two covalent radii.", "scale": "The calculation gives only differences, so each functional is made to match one measured line of each element, which no shift depends on: Si 2p3/2 at 107.1 eV in SiH4 gas (our estimate from the 107.3 eV that Ozaki et al., 2016 give for Si 2p, which we take for the doublet's centre); I 3d5/2 at 627.56 eV in HI gas (as given by Beach, 1985); Mg 2p3/2 at 49.5 eV from the Fermi level in magnesium (as given by the X-Ray Data Booklet), with HSE06 made to match r²SCAN on MgCp2 gas instead; O 1s at 539.9 eV in H2O gas (as given by Ozaki et al., 2016). ", "known_errors": "Our lab check was on OH, water and small molecules on oxides, half of them on TiO₂. r²SCAN missed 14 measured shifts between two lines of one element in one sample by 0.30 eV on average, or 11% of their mean size (HSE06 by 0.31 eV and PBEsol by 0.29 eV), and by 1.1 at most, and had the right sign in 14 of the 14 of 0.2 eV or more. It missed 4 distances between lines of unlike elements by 0.34 eV on average, or 0.16% (HSE06 by 0.26 eV and PBEsol by 0.53 eV), and by 0.5 at most. That met our own marks. It had no case like this one, with such a species on this sort of substrate, so these values' errors may be larger. The scale of Mg is set in a metallic crystal, and carries over to other materials less well. On such scales r²SCAN's binding energies of gases were off from measurements by -0.1 to +0.1 eV for Sn, -1.2 to -0.3 eV for Ti, -1.1 to -0.3 eV for Cr, +0.3 to +0.4 eV for Fe and +0.2 to +0.9 eV for Co (at most 0.3%), and no other element was tested. A distance between such a line and another element's has that error too, and shifts between like compounds should be surer. On the molecules by which we chose the PAW files, r²SCAN's shifts differed on average from those of all-electron PySCF, whose whole core relaxes, by 0.18 eV for Si (7%; 6 molecules; 0.11 eV in the final-state part alone), 0.05 eV for I (1%; 3 molecules; 0.32 eV in the final-state part alone), 0.29 eV for Mg (12%; 4 molecules; 0.07 eV in the final-state part alone) and 0.03 eV for O (2%; 8 molecules; 0.05 eV in the final-state part alone). In tests on a few insulators and semiconductors, a line moved by 0.03 eV on average and 0.16 at most with the holes twice as far apart, at the same coverage (21 holes, in PBEsol); by 0.03 eV on average and 0.10 at most with a thicker slab (9 holes, in PBEsol); by 0.01 eV on average and 0.08 at most with a finer k-mesh (15 holes, in PBEsol); by 0.03 eV on average and 0.13 at most with a cutoff of 600 eV and exact projectors (9 holes, in r²SCAN). Between our thin slabs of one compound, the distance of the substrate's own lines from each other varies by up to about 0.4 eV (0.7 in SrTiO₃). No shift of a surface species from a free molecule was checked against measurements, and such a one also has the error of the face's vacuum level. The lines are for this coverage, and include the field of the species in the other cells. In three PBEsol tests outside metals, a quarter of the coverage moved a line by 0.14 to 0.37 eV, or 14 to 27% of the species' change to the vacuum level. A line also depends on its structure: bonds 0.02 Å shorter moved one molecule's Hf 4f by 0.22 eV.", "substrate": {"about": "Its own lines are of a hole on one atom near the clean slab's middle, which is only 2 Å under its outermost atoms, moved by their initial-state shifts to the mean of that element's atoms there.", "binding_energy_eV": {"Mg 2p3/2": {"r²SCAN": 53.14, "HSE06": 53.14, "PBEsol": 53.01}, "O 1s": {"r²SCAN": 533.87, "HSE06": 533.69, "PBEsol": 534.04}}, "electronic_permittivity_in_the_slab's_middle_in_r²SCAN": 3.1, "change_of_the_vacuum_level_from_the_clean_face's_in_r²SCAN_eV": 1.09}, "lines": [{"line": "Si 2p3/2", "atom": "Si1", "which_is": "Si in SiH2I2, bonded to 2 H and 2 I, and to O of the surface", "atoms_like_it_with_itself": 1, "bond_lengths_ang": {"H": [1.5, 1.5], "I": [2.64, 2.64], "surface O": [1.69]}, "height_over_the_clean_face's_outermost_heavy_atom_ang": 2.0, "binding_energy_eV": {"r²SCAN": 106.05, "HSE06": 106.13, "PBEsol": 105.95}, "shifts": [{"from": "free SiH2I2's Si bonded to 2 H and 2 I", "eV": {"r²SCAN": -1.97, "HSE06": -1.95, "PBEsol": -2.02}, "initial-state_part_in_r²SCAN_eV": -0.99, "final-state_part_in_r²SCAN_eV": -0.98}], "in_r²SCAN": {"bader_charge_without_and_with_the_hole_e": [2.51, 1.62], "species'_gain_of_bader_electrons_with_the_hole": 0.3, "correction_for_the_hole's_images_already_included_eV": 2.19}}, {"line": "I 3d5/2", "atom": "I2", "which_is": "I in SiH2I2, bonded to Si, and to Mg of the surface", "atoms_like_it_with_itself": 2, "bond_lengths_ang": {"Si": [2.64], "surface Mg": [3.06]}, "height_over_the_clean_face's_outermost_heavy_atom_ang": 3.1, "binding_energy_eV": {"r²SCAN": 623.88, "HSE06": 623.83, "PBEsol": 623.91}, "shifts": [{"from": "free SiH2I2's I bonded to Si", "eV": {"r²SCAN": -2.76, "HSE06": -2.82, "PBEsol": -2.73}, "initial-state_part_in_r²SCAN_eV": -1.65, "final-state_part_in_r²SCAN_eV": -1.11}], "in_r²SCAN": {"bader_charge_without_and_with_the_hole_e": [-0.63, 0.07], "species'_gain_of_bader_electrons_with_the_hole": 0.14, "correction_for_the_hole's_images_already_included_eV": 2.26}}, {"line": "Mg 2p3/2", "atom": "Mg3", "which_is": "surface Mg bonded to 5 O, and to I of the species", "atoms_like_it_with_itself": 2, "bond_lengths_ang": {"O": [2.0, 2.1, 2.1, 2.11, 2.27], "species I": [3.05]}, "height_over_the_clean_face's_outermost_heavy_atom_ang": 0.0, "binding_energy_eV": {"r²SCAN": 53.85, "HSE06": 53.88, "PBEsol": 53.69}, "shifts": [{"from": "the substrate's own line", "eV": {"r²SCAN": 0.71, "HSE06": 0.74, "PBEsol": 0.68}, "initial-state_part_in_r²SCAN_eV": 0.66, "final-state_part_in_r²SCAN_eV": 0.05}], "in_r²SCAN": {"bader_charge_without_and_with_the_hole_e": [1.67, 2.23], "correction_for_the_hole's_images_already_included_eV": 2.0}}, {"line": "O 1s", "atom": "O4", "which_is": "surface O bonded to 4 Mg, and to Si of the species", "atoms_like_it_with_itself": 1, "bond_lengths_ang": {"Mg": [2.23, 2.23, 2.27, 2.27], "species Si": [1.69]}, "height_over_the_clean_face's_outermost_heavy_atom_ang": 0.3, "binding_energy_eV": {"r²SCAN": 535.68, "HSE06": 535.53, "PBEsol": 535.72}, "shifts": [{"from": "the substrate's own line", "eV": {"r²SCAN": 1.81, "HSE06": 1.83, "PBEsol": 1.68}, "initial-state_part_in_r²SCAN_eV": 2.0, "final-state_part_in_r²SCAN_eV": -0.19}], "in_r²SCAN": {"bader_charge_without_and_with_the_hole_e": [-1.69, -0.99], "correction_for_the_hole's_images_already_included_eV": 2.07}}], "agreement_of_the_functionals": {"shifts_whose_sign_they_agree_on": 4, "shifts_whose_sign_they_disagree_on": 0, "their_mean_span": "0.09 eV, or 5% of the shifts' mean size"}, "clean_face's_top_atoms'_binding_energies_in_r²SCAN_eV": ["O bonded to 5 Mg, 0.0 Å deep: 533.71", "Mg bonded to 5 O, 0.0 Å deep: 53.87"], "structure": {"about": "In Å, with z along the outward normal. The atoms with lines are numbered, and the rest of the species and the slab's nearest atoms follow.", "cell_ang": [[11.866, 0.0, 0.0], [0.0, 11.866, 0.0], [0.0, 0.0, 18.0]], "atoms": ["Si1 0.00 0.00 0.00", "I2 -1.72 1.72 1.03", "Mg3 1.59 -1.59 -2.02", "O4 0.00 0.00 -1.69", "H -1.05 -1.05 0.22", "H 1.05 1.05 0.22", "I 1.72 -1.72 1.03", "O 3.00 -3.00 -2.10", "O 0.00 -2.96 -2.07", "O 2.96 0.00 -2.07", "O 1.46 -1.46 -4.13", "Mg -1.56 -1.56 -2.03", "Mg 1.56 1.56 -2.03", "Mg -1.59 1.59 -2.02", "Mg 0.00 0.00 -4.23", "Mg 1.49 -4.46 -2.07", "Mg 4.46 -1.49 -2.07", "Mg 2.98 -2.98 -4.17", "O 0.00 2.96 -2.07", "O -2.96 0.00 -2.07", "Mg 0.00 -2.97 -4.15", "Mg 2.97 0.00 -4.15", "O -1.46 -1.46 -4.13", "O -1.46 1.46 -4.13", "O 1.46 1.46 -4.13", "O 2.98 2.98 -2.05", "O -2.98 -2.98 -2.05", "O 1.48 -4.45 -4.17", "O 4.45 -1.48 -4.17"]}, "run_times": ["the ground state of a slab in VASP, in PBEsol and then r²SCAN and then HSE06, with its answer to a field (101 atoms): 604 s on 16 vCPUs (Intel Xeon).", "a core hole of a slab in VASP, in PBEsol and then r²SCAN and then HSE06, 4 runs (101 atoms): 322 to 414 s each on 16 vCPUs (AMD EPYC, Intel Xeon)."]}